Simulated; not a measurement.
{"formula": "Mg2Ta2VO8", "space_group": "C2/c", "property": "electronic permittivity and Born charges", "method": {"name": "HSE06 perturbation theory, with the ions held, on the structure from r²SCAN+U (U = 1 eV on V), in its magnetic order", "program": "dft", "known_error": "In our tests of HSE06 on 15 magnetic insulators, beside four in which it gave no value or didn't finish, the electronic permittivity was typically 6% from the measured one, and no crystal's mean error was much over 10%, except in two compounds of Eu, whose values were 20 and 51% too high."}, "notes": ["The indices and the reflectance, at normal incidence, hold well below the gap and above the vibrations, and the polarisability is by Clausius and Mossotti's relation. A single permittivity is a mean over directions, and the single index and the reflectance follow from the mean electronic permittivity. The principal indices are listed lowest first, and the birefringence is their spread.", "Tensors have x along a and y in the plane of a and b, and a Born tensor is that of the atom at its site's listed position, with a row for each direction of the field. An element's sites are numbered in the structure's order.", "The structure's stability wasn't tested in HSE06.", "The values leave out spin–orbit coupling.", "The remaining notes are on the crystal's structure and ground state.", "In our tests on oxides, the gap in r²SCAN with a U missed measured ones by 0.5 eV on average, and was about as often too wide as too narrow.", "r²SCAN+U can choose the wrong magnetic order, or give one to a crystal that really has none."], "caution": "The crystal's structure or ground state is in some doubt; see the notes after the results.", "structure": {"cell": {"a": 19.019, "b": 5.955, "c": 5.157, "beta": 89.65}, "sites": [["Mg", "8f", 0.2279, 0.1419, 0.2462], ["Ta", "8f", 0.1167, 0.3355, 0.7472], ["V", "4e", 0, 0.1418, 0.25], ["O", "8f", 0.0602, 0.1257, 0.5942], ["O", "8f", 0.0717, 0.3897, 0.083], ["O", "8f", 0.1869, 0.397, 0.4563], ["O", "8f", 0.1914, 0.146, 0.8834]], "relaxed_in": "r²SCAN+U (U = 1 eV on V)", "starting_structure": "a calculated one from the Materials Project"}, "values": {"electronic_permittivity": 4.06, "refractive_index": 2.01, "principal_refractive_indices": [1.987, 2.003, 2.053], "birefringence": 0.066, "reflectance_below_the_gap": 0.113, "electronic_polarisability_Å3_per_formula_unit": 17.6, "electronic_permittivity_tensor": [[3.99, 0, 0.09], [0, 4.01, 0], [0.09, 0, 4.18]], "born_charges_e": [{"site": "Mg", "mean": 2.29, "tensor": [[2.7, -0.03, 0], [-0.15, 2.08, -0.13], [0.05, 0.32, 2.09]]}, {"site": "Ta", "mean": 5.55, "tensor": [[5.04, -0.01, 0.28], [-0.21, 5.4, 0.17], [0.27, -0.17, 6.2]]}, {"site": "V", "mean": 2.09, "tensor": [[2.16, 0, 0.14], [0, 2.22, 0], [0.06, 0, 1.89]]}, {"site": "O1", "mean": -2.0, "tensor": [[-1.98, -1.14, -0.75], [-1.15, -2.33, -0.64], [-0.71, -0.53, -1.7]]}, {"site": "O2", "mean": -2.31, "tensor": [[-1.56, -0.5, 0.41], [-0.5, -2.26, -0.88], [0.49, -0.88, -3.12]]}, {"site": "O3", "mean": -2.33, "tensor": [[-2.55, 0.25, 0.5], [0.23, -1.87, 0.48], [0.4, 0.5, -2.56]]}, {"site": "O4", "mean": -2.24, "tensor": [[-2.73, 0.87, -0.52], [0.9, -2.12, 0.41], [-0.53, 0.29, -1.85]]}]}, "ground_state": {"method": "r²SCAN+U", "program": "dft", "energy_above_hull_meV_per_atom": 12, "magnetic_order": "antiferromagnetic"}, "notes_on_the_results": {"notes": ["The remaining notes are on the crystal's structure and ground state.", "The lowest calculated mixture of competing phases rests on the fitted energy of V, with which that metal's compounds are usually off by 0.1 eV for each of its atoms, and seldom by over 0.3. Alloys and other metal-rich compounds of V are left out in r²SCAN+U, and one of them might lower the mixture."]}, "run_times": {"this_property": ["HSE06 single point (26 atoms, 18 k-points, spin-polarised): 60 s on 16 vCPUs (Intel Xeon).", "HSE06 DFPT permittivity and Born charges with their ground state (26 atoms, 18 k-points, further k-points of its own for the field's response, spin-polarised): 5.0 min on 32 vCPUs (AMD EPYC).", "Together these used 2.9 vCPU-hours."]}}